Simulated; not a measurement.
{"film": "amorphous In–Zn oxide (In:Zn = 1:5)", "defect": "an oxygen vacancy", "method": "Plane-wave PAW DFT in VASP 6.6.1, with the potentials In_d, Ga_d_GW, Zn, O and H, at 450 eV, in a periodic amorphous cell of about 72 metal atoms, made self-consistent at the one k-point (¼, ¼, ¼). Each run begins with a rough one in PBEsol, which in a charged cell gives a BRMIX warning, as it starts from neutral atoms. Every run is a single point at a structure that r²SCAN relaxed in our DFT code, in a cell that a learned potential had quenched. A defect's structure is a minimum from a search about one site. It needn't be the lowest there, nor its charge the stable one. The cell has one defect for about 100 O, and a uniform background cancels any charge. Its O are matched to the perfect film's by the least movement, which also names any vacant site, and a distance from the defect is from the nearest of that site and its H. The O K edge is the absorption of X-rays by one O's 1s electron, in the dipole approximation, as the mean of three polarisations. The cell is made self-consistent, without spin, with a whole 1s electron or half of one taken from that O and from the cell, in the meta-GGA r²SCAN or LAK. With that density held, the empty levels are found at four special k-points. A line's energy is its level, plus the cost in total energy of the whole hole in the same functional, plus one constant for each method, which puts crystalline ZnO's highest peak at 537.6 eV, the median of seven published spectra, which span 1.1 eV. Lines are Gaussians, 1 eV wide at half height, and there are no vibrations or excitations of a second electron. Everything is for 528 to 548 eV. The edge is where the cross-section first reaches 0.25 Mb, the mean energy is weighted by it, and a peak is a maximum that stands out by 3% of the highest. An initial-state shift is the depth of r²SCAN's 1s level with no hole, less the mean in the perfect cell. For that, the levels of the half of the atoms that lie furthest from the defect are aligned with the perfect cell's. The O is the hydroxyl's, or at a vacancy the one within 4 Å whose level the vacancy changes most, up or down. It's compared with the O at the same site of the perfect film. A film's spectrum would be the mean over all its O. The initial-state shifts aren't corrected for the charged defect's periodic images or background. In, Ga and Zn count as bonded to O within 2.65, 2.35 and 2.5 Å, and to H within 2.45, 2.2 and 2.25, and H to O within 1.3.", "film's_making": "The film is modelled by 6 cubic, periodic and stoichiometric cells of 150 atoms, with no surface and no hydrogen of their own. A learned potential cooled each from a melt, at 30 K/ps from 1,900 to 700 K, at no pressure. Most compositions were cooled more slowly, but those like this one then tend to crystallise. 2 more of this film's cells were dropped for beginning to crystallise. r²SCAN relaxed the cells to zero pressure, though a cube keeps a shear stress of about 1 GPa, and aged them: it put a vacancy (neutral, and +2) or a proton at each O, or a hydride beside each metal atom, relaxed, undid that and relaxed again, and kept any form that was over 0.04 eV lower with no O–O or metal–metal bond. A wider search can still find lower ones. A sputtered or ALD film isn't made so, and its structure may differ.", "known_errors": "At three sites in r²SCAN with a whole hole, a 3×3×3 mesh in place of the four k-points changed the cross-section by 1% on average, and moved the edge and peaks by at most 0.1 eV, though a faint peak can come or go. No larger cell was tried, and no second code has repeated a spectrum.", "lab_check": "Six measured peaks of crystalline β-Ga₂O₃, In₂O₃ and Mg(OH)₂ were compared with our nearest ones. On the scale that we had fixed beforehand, from the highest peaks of ZnO and MgO, r²SCAN's with a whole hole were 1.0 eV off on average, or 30% of the peaks' spacing, which misses our bar of 15%. That matched different peaks of MgO, so after seeing the spectra we set the scale here on ZnO alone. On it the miss is 0.5 eV (15%) with a whole hole in either functional, which is no fresh test. Half a hole does as well on the oxides, but gives no separate first peak in the hydroxide. The heights weren't checked, and we found no measured spectrum of a film like these or of a defect.", "series": "O K edges: oxygen vacancies in amorphous In–Zn oxide (In:Zn = 1:5)", "cell": {"name": "cell 6, site 120", "atoms_with_no_defect": "In12 Zn60 O78", "side_Å": 12.22, "film's_density_g/cm³": 5.92}, "charge": "+2", "metals_about_the_vacant_site_in_the_perfect_film": "Zn4", "atoms_within_4_Å_of_the_defect_or_described_below,_by_their_numbers_in_this_cell,_xyz_in_Å": "the vacant site: 0.00 0.00 0.00; O 135: 0.92 1.67 0.43; Zn 56: -1.10 1.76 -0.25; Zn 65: 0.11 -1.03 -2.18; Zn 41: 2.28 0.80 -0.64; O 106: -1.55 -1.78 -1.31; O 119: 1.63 0.44 -2.45; O 101: 1.27 -2.40 -1.40; Zn 71: 1.45 1.36 2.34; O 140: 0.09 -2.64 1.57; O 115: -2.87 1.05 -0.77; O 103: -1.57 2.19 1.65; Zn 12: -2.45 0.38 2.03; In 5: -1.66 -2.72 0.54; O 121: -0.94 2.38 -2.13; Zn 60: 1.52 -3.08 0.39; Zn 13: 0.11 -1.54 3.10; O 110: -3.05 -1.35 1.10; O 116: 3.47 -0.70 -0.20; Zn 29: -3.45 -0.78 -0.82; O 93: 1.78 -0.47 3.14; Zn 42: 0.86 2.20 -2.88; Zn 20: 0.86 3.59 0.65; O 91: -1.39 -0.36 3.47; O 87: -0.63 -0.16 -3.77; Zn 67: -2.39 1.01 -2.82", "about_this_form": ["The film doesn't go back once this defect is undone, so its changes include a lasting rearrangement."], "O": "atom 135", "is": "the most changed O within 4 Å", "neighbours_(and_how_many_O_each_metal_has)": "Zn at 1.93 Å (3 O), Zn at 1.94 Å (4 O), Zn at 2.01 Å (4 O), Zn at 2.13 Å (4 O)", "from_the_defect_Å": 1.95, "in_the_perfect_film": "Zn at 1.84 Å (3 O), Zn at 1.96 Å (4 O), Zn at 1.96 Å (4 O), Zn at 2.21 Å (5 O)", "moved_from_there_Å": 1.15, "initial-state_shift_in_r²SCAN_eV": 0.9, "of_which_the_change_from_the_perfect_film_eV": 0.82, "absorption_in_the_perfect_film": {"cross-section_in_Mb_at_every_0.5_eV_from_528_eV": {"r²SCAN, whole hole": "0.00 0.00 0.00 0.00 0.00 0.02 0.07 0.17 0.30 0.50 0.77 0.91 0.94 0.95 0.92 0.91 0.86 0.75 0.66 0.58 0.56 0.53 0.46 0.40 0.36 0.36 0.42 0.45 0.43 0.44 0.52 0.58 0.62 0.60 0.58 0.55 0.52 0.48 0.44 0.43 0.40", "r²SCAN, half a hole": "0.00 0.00 0.00 0.00 0.02 0.05 0.11 0.20 0.34 0.54 0.71 0.83 0.96 1.00 1.02 1.07 1.05 0.96 0.83 0.76 0.74 0.64 0.55 0.48 0.44 0.46 0.48 0.47 0.47 0.53 0.60 0.64 0.67 0.70 0.70 0.67 0.62 0.56 0.53 0.49 0.45", "LAK, whole hole": "0.00 0.00 0.00 0.00 0.01 0.03 0.10 0.20 0.33 0.56 0.81 0.89 0.89 0.91 0.88 0.87 0.81 0.70 0.62 0.54 0.52 0.50 0.44 0.38 0.35 0.35 0.40 0.43 0.41 0.43 0.50 0.57 0.60 0.58 0.57 0.55 0.51 0.47 0.44 0.42 0.39"}, "peaks_in_eV_(and_Mb)": {"r²SCAN, whole hole": "534.4 (0.95), 544.1 (0.62)", "r²SCAN, half a hole": "535.6 (1.07), 544.8 (0.70)", "LAK, whole hole": "534.4 (0.91), 544.0 (0.60)"}, "edge_eV": {"r²SCAN, whole hole": 531.84, "r²SCAN, half a hole": 531.7, "LAK, whole hole": 531.73}, "mean_energy_eV": {"r²SCAN, whole hole": 539.01, "r²SCAN, half a hole": 539.13, "LAK, whole hole": 538.96}}, "absorption_with_the_defect": {"cross-section_in_Mb_at_every_0.5_eV_from_528_eV": {"r²SCAN, whole hole": "0.00 0.00 0.00 0.00 0.00 0.00 0.02 0.07 0.21 0.51 0.89 1.13 1.17 1.09 1.04 0.96 0.88 0.81 0.69 0.58 0.53 0.50 0.44 0.41 0.39 0.38 0.35 0.33 0.33 0.33 0.37 0.44 0.54 0.61 0.56 0.48 0.44 0.42 0.44 0.43 0.37", "r²SCAN, half a hole": "0.00 0.00 0.00 0.00 0.00 0.01 0.05 0.14 0.30 0.55 0.81 1.02 1.08 1.12 1.14 1.13 1.17 1.11 0.94 0.81 0.74 0.63 0.55 0.51 0.50 0.46 0.42 0.39 0.37 0.40 0.45 0.55 0.66 0.66 0.59 0.54 0.50 0.52 0.51 0.45 0.39", "LAK, whole hole": "0.00 0.00 0.00 0.00 0.00 0.01 0.03 0.08 0.27 0.65 1.00 1.13 1.10 1.00 0.97 0.88 0.82 0.77 0.65 0.54 0.51 0.48 0.44 0.40 0.38 0.36 0.34 0.32 0.32 0.32 0.36 0.42 0.52 0.59 0.55 0.47 0.43 0.41 0.43 0.42 0.36"}, "peaks_in_eV_(and_Mb)": {"r²SCAN, whole hole": "533.8 (1.18), 544.5 (0.61)", "r²SCAN, half a hole": "536.0 (1.17), 544.2 (0.68)", "LAK, whole hole": "533.6 (1.14), 544.5 (0.59)"}, "edge_eV": {"r²SCAN, whole hole": 532.1, "r²SCAN, half a hole": 531.87, "LAK, whole hole": 531.97}, "mean_energy_eV": {"r²SCAN, whole hole": 538.63, "r²SCAN, half a hole": 538.73, "LAK, whole hole": 538.55}}, "change_from_the_perfect_film_eV": {"edge": {"r²SCAN, whole hole": 0.26, "r²SCAN, half a hole": 0.17, "LAK, whole hole": 0.24}, "mean energy": {"r²SCAN, whole hole": -0.38, "r²SCAN, half a hole": -0.4, "LAK, whole hole": -0.4}}, "run_times": ["r²SCAN ground state, with core levels and field gradients, in VASP, 2 runs (149 to 150 atoms): 416 to 516 s each on 16 vCPUs (AMD EPYC).", "r²SCAN single point with a core hole, and its absorption at that density, in VASP, 2 runs (149 to 150 atoms): 875 to 1,630 s each on 16 vCPUs (AMD EPYC, Intel Xeon).", "r²SCAN single point with half a core hole, and its absorption at that density, in VASP, 2 runs (149 to 150 atoms): 1,263 to 1,508 s each on 16 vCPUs (AMD EPYC).", "LAK single point with a core hole, and its absorption at that density, in VASP, 2 runs (149 to 150 atoms): 1,026 to 1,581 s each on 16 vCPUs (AMD EPYC, Intel Xeon).", "LAK ground state, with core levels and field gradients, in VASP, 2 runs (149 to 150 atoms): 394 to 467 s each on 16 vCPUs (AMD EPYC, Intel Xeon)."]}